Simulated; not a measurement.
{"formula": "Ti4Cr2In3C3", "space_group": "C2/c", "property": "orbital make-up of the electronic states", "method": {"name": "r²SCAN, with Löwdin's projections of the states", "program": "our DFT code", "known_error": "In our tests on 61 crystals, our DFT code and VASP agreed within 0.05 eV on a centre and 1 point on a share nine times in ten, but another choice of orbitals often changes a share by 10 to 60% of itself, and typically moves a centre by 0.1 eV, or by 0.3 for an early metal's d and 0.7 for a metal's p."}, "notes": ["Our DFT code projects the states on free atoms' orbitals, made orthogonal by Löwdin's method, and our own script averages over energy, so counts and shares are approximate.", "A shell's centre is the mean energy of the middle 80% of its filled states, over all its element's atoms, and its marks are the means around their 10% and 90% points. Its count includes its share of the bonds, so a formally empty shell has one too.", "Energies are from the Fermi level, and states are counted down to −17 eV. A shell may have gaps between its marks, so its centre is a mean and needn't be a level. Weight in a distant band can pull a mark far out, and the centre too.", "Densities of states are of both spins, and are converged to about 5%, except beside narrow peaks and in dips. Those at the Fermi level are averaged over about 0.1 eV, so beside a steep edge they take in its tail.", "The rest of the states lies in shells that aren't named, such as most elements' outer s, or in no orbital, as between the atoms. Most metals' empty p shells aren't projected on, so their neighbours' counts and shares take in part of that weight.", "These states are calculated without spin–orbit coupling, which would split In 5p.", "The remaining notes are on the crystal's structure and ground state.", "r²SCAN puts the magnetic metals Cr, Fe and Co too low in energy beside many of their compounds, so one that has been made can seem unstable, most of all where that element is among its competing phases.", "r²SCAN can give a metal moments that are too large, or that the real one lacks, and can choose the wrong order."], "structure": {"cell": {"a": 9.261, "b": 5.353, "c": 14.278, "beta": 102.67}, "sites": [["Ti", "8f", 0.1099, 0.084, 0.08], ["Ti", "8f", 0.2238, 0.0828, 0.42], ["Cr", "8f", 0.0589, 0.4142, 0.9227], ["In", "4e", 0, 0.9092, 0.25], ["In", "8f", 0.1624, 0.4209, 0.2498], ["C", "4c", 0.25, 0.25, 0], ["C", "8f", 0.0829, 0.2515, 0.4996]], "relaxed_in": "r²SCAN", "starting_structure": "a calculated one from the Open Quantum Materials Database"}, "values": {"filled_shells": {"Ti 3d": {"electrons_per_atom": 2.8, "centre_eV": -2.47, "lower_mark_eV": -6.7, "upper_mark_eV": -0.5}, "Cr 3d": {"electrons_per_atom": 5.0, "centre_eV": -2.35, "lower_mark_eV": -5.3, "upper_mark_eV": -0.6}, "In 5s": {"electrons_per_atom": 1.1, "centre_eV": -5.77, "lower_mark_eV": -9.0, "upper_mark_eV": -2.1}, "In 5p": {"electrons_per_atom": 2.3, "centre_eV": -3.26, "lower_mark_eV": null, "upper_mark_eV": -1.0}, "C 2p": {"electrons_per_atom": 3.4, "centre_eV": -3.88, "lower_mark_eV": -5.3, "upper_mark_eV": -2.4}}, "states_at_the_fermi_level_per_eV_per_atom": 0.4, "mean_states_per_eV_per_atom_in_ranges_from_the_fermi_level": {"−1.5 to 0 eV": 0.54, "−0.3 to 0 eV": 0.44, "0 to 0.3 eV": 0.45, "0 to 1.5 eV": 0.62}, "shares_at_the_fermi_level_percent": {"Ti 3d": 47, "Cr 3d": 34, "In 5p": 9, "C 2p": 5, "In 5s": 2, "the rest": 3}, "states_at_the_fermi_level_per_eV_per_atom_of_its_element": {"Ti 3d": 0.56, "Cr 3d": 0.81, "In 5s": 0.024, "In 5p": 0.14, "C 2p": 0.079}}, "ground_state": {"method": "r²SCAN", "program": "our DFT code", "energy_above_hull_meV_per_atom": 97, "magnetic_order": "antiferromagnetic"}, "notes_on_the_results": {"notes": ["Part of In 5p lies far down, among the s bands, which pull its lower mark down to −7.6 eV, so that isn't given as a value.", "Within 1.5 eV of the Fermi level the density of states, per eV and atom and averaged over about 0.1 eV, is highest (0.87) at the upper end of that range. Within 1.5 eV of the Fermi level it is lowest (0.40) at the Fermi level."]}, "run_times": {"this_property": ["Our DFT code, r²SCAN single point with density of states (48 atoms, 84 k-points, 480-point k-mesh for the density of states, spin-polarised): 11 min on 16 vCPUs (AMD EPYC)."]}}